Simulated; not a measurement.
{"formula": "Au4SnBi2Sb", "space_group": "I4/mmm", "property": "relaxed structure and formation energy", "method": {"name": "r²SCAN+rVV10", "program": "dft"}, "notes": ["A learned potential took the relaxation's first steps, and DFT finished it. No distortion of lower symmetry was looked for, except any that an order of spins or orbitals brings, so the crystal may be unstable against one.", "The values with spin–orbit coupling rest on a further run, with no atom moved. All the others leave it out. In our tests on four compounds of Pb, formation energies lay 0.12 eV per atom below measured enthalpies on average without the coupling, and 0.03 below with it.", "The hull is built from a list of measured and predicted phases of these elements, in the same method. Most of those were relaxed by a learned potential and then loosely by DFT, which in a few left the potential's cell as it was.", "In our tests the cohesive energies of 22 transition metals missed by 0.4 eV per atom on average, and a compound carries its elements' errors in proportion.", "Without spin–orbit coupling, which lowers free atoms of Tl, Pb, Bi and Po, the cohesive energy is too high.", "The states at the Fermi level are averaged over about 0.1 eV.", "A label such as Au1 counts that element's sites, in the structure's order.", "Our list of phases has no other structure of this formula, so none was compared."], "values": {"formation_energy_eV_per_atom": -0.002, "energy_above_hull_meV_per_atom": 46, "cohesive_energy_eV_per_atom": 3.33, "band_gap_eV": 0.0, "states_at_fermi_level_per_eV_per_atom": 0.4, "unenhanced_sommerfeld_coefficient_mJ_per_K2_per_mol_of_atoms": 0.95, "density_g_per_cm3": 12.54, "volume_Å3_per_atom": 23.94, "magnetic_order": "none", "formation_energy_with_spin_orbit_eV_per_atom": 0.032, "band_gap_with_spin_orbit_eV": 0.0, "states_at_fermi_level_with_spin_orbit_per_eV_per_atom": 0.42, "dimensions_of_bonding": 3, "is_polar": false, "nearest_neighbours_Å": {"Au–Sn": 2.85, "Au–Bi": 2.88, "Au–Sb": 2.88}, "neighbours": {"Au1": "2 Bi at 2.88 Å, 2 Sn at 2.88 Å and 2 Sb at 2.88 Å", "Au2": "1 Sn at 2.85 Å, 4 Bi at 2.88 Å and 1 Sb at 2.91 Å", "Sn": "6 Au (2 at 2.85 and 4 at 2.88 Å) [octahedron]", "Bi": "6 Au at 2.88 Å [octahedron]", "Sb": "6 Au (4 at 2.88 and 2 at 2.91 Å) [octahedron]"}, "lowest_mixture_of_other_formulas": [{"formula": "AuBiSb", "space_group": "P2_13", "share_of_atoms": 0.375, "formation_energy_eV_per_atom": -0.033, "structure_is_from": "Alexandria"}, {"formula": "Au3SnBi2", "space_group": "Cmcm", "share_of_atoms": 0.375, "formation_energy_eV_per_atom": -0.05, "structure_is_from": "Alexandria"}, {"formula": "AuSn", "space_group": "P6_3/mmc", "share_of_atoms": 0.125, "formation_energy_eV_per_atom": -0.135, "structure_is_from": "the Materials Project"}, {"formula": "Au", "share_of_atoms": 0.125}], "energy_above_that_mixture_meV_per_atom": 46}, "structure": {"cell": {"a": 5.765, "c": 11.529}, "sites": [["Au", "4c", 0, 0.5, 0], ["Au", "4e", 0, 0, 0.2476], ["Sn", "2a", 0, 0, 0], ["Bi", "4d", 0, 0.5, 0.25], ["Sb", "2b", 0, 0, 0.5]], "relaxed_in": "r²SCAN+rVV10", "before_relaxation": {"source": "a calculated one from the Alexandria database", "space_group": "Fmmm", "cell": {"a": 8.021, "b": 8.575, "c": 11.686}, "sites": [["Au", "8e", 0.25, 0.25, 0], ["Au", "8i", 0, 0, 0.2486], ["Sn", "4a", 0, 0, 0], ["Bi", "8f", 0.25, 0.25, 0.25], ["Sb", "4b", 0, 0, 0.5]]}}, "notes_on_the_results": {"notes": ["The crystal's relaxation began in space group Fmmm with 8 atoms in the primitive cell, and ended within 0.03 Å of the higher symmetry of space group I4/mmm.", "The formation energy is relative to fcc Au, grey Sn, rhombohedral Bi and rhombohedral Sb.", "No lower state came from starting with parallel spins."], "on_the_method": {"known_error": "On compounds with a large volume per atom in our tests, it missed measured formation enthalpies by 0.06 eV per atom and volumes by 1.7% on average. Its competing phases and elements may have used any of our builds. Put on one zero, their energies agreed within 0.13 meV per atom in nine of ten, but about one magnetic run in fifty ended in another state."}}, "run_times": {"relaxation_and_ground_state": ["The learned potential PET-MAD, first guess at the structure, which DFT may not use (8 atoms): 14 s on 4 vCPUs (AMD EPYC).", "r²SCAN+rVV10 single point, 4 runs (8 atoms): from 12 s (180 k-points, light settings) to 22 s (180 k-points, spin-polarised, light settings) on 4 vCPUs (AMD EPYC), summing to 65 s.", "r²SCAN+rVV10 relaxation, 3 runs (8 atoms): from 12 s (200 k-points, 4 steps) to 20 s (432 k-points, 4 steps) on 16 vCPUs (AMD EPYC), summing to 45 s.", "r²SCAN+rVV10 single point with band energies (8 atoms, 245 k-points, bands at 183 k-points): 15 s on 16 vCPUs (AMD EPYC).", "r²SCAN+rVV10 single point with density of states (8 atoms, 5×5×5 k-mesh, 10×10×10 k-mesh for the density of states): 11 s on 16 vCPUs (AMD EPYC).", "r²SCAN+rVV10+SOC single point with density of states (8 atoms, 5×5×5 k-mesh, 10×10×10 k-mesh for the density of states): 29 s on 16 vCPUs (AMD EPYC).", "Together these used 32 vCPU-minutes."]}}